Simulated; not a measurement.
{"formula": "FeTaSe4", "space_group": "Pmn2_1", "property": "band gap", "method": {"name": "HSE06, without phonons or spin–orbit coupling", "program": "dft", "known_error": "In our tests HSE06 left no gap in two magnets that are measured to have one of about 1 eV or more."}, "notes": ["The calculation keeps the crystal's symmetry, so it could miss a gap that needs orbitals or charges to order, or atoms to pair.", "The remaining notes are on the crystal's structure and ground state.", "r²SCAN+rVV10 can give a metal moments that are too large, or that the real one lacks, and can choose the wrong order."], "caution": "The crystal's structure or ground state is in some doubt; see the notes after the results.", "structure": {"cell": {"a": 3.439, "b": 11.755, "c": 12.421}, "sites": [["Fe", "2a", 0, 0.0369, 0], ["Fe", "2a", 0, 0.2409, 0.49], ["Ta", "2a", 0, 0.5548, 0.9956], ["Ta", "2a", 0, 0.7584, 0.4948], ["Se", "2a", 0, 0.0596, 0.3974], ["Se", "2a", 0, 0.1788, 0.8568], ["Se", "2a", 0, 0.3557, 0.1103], ["Se", "2a", 0, 0.3828, 0.6335], ["Se", "2a", 0, 0.5591, 0.3814], ["Se", "2a", 0, 0.7061, 0.8591], ["Se", "2a", 0, 0.8558, 0.0925], ["Se", "2a", 0, 0.9102, 0.6312]], "relaxed_in": "r²SCAN+rVV10", "starting_structure": "a guess, made by putting other elements into another crystal's structure, and relaxing or resizing it with learned potentials"}, "values": {"band_gap_eV": 0.0}, "ground_state": {"method": "r²SCAN+rVV10", "program": "dft", "energy_above_hull_meV_per_atom": 20, "band_gap_eV": 0.0, "band_gap_with_spin_orbit_eV": 0.0, "magnetic_order": "antiferromagnetic", "kind_of_order_is_decided_in_this_method": false}, "notes_on_the_results": {"notes": ["The bands touch, cross or nearly do, so any gap is under 0.05 eV.", "The band edges aren't followed once the gap has closed, so how far the bands overlap or have crossed is unknown.", "The remaining notes are on the crystal's structure and ground state.", "The crystal's relaxation began in space group Pm with 24 atoms in the primitive cell, and ended within 0.03 Å of the higher symmetry of space group Pmn2_1.", "The magnetic order is undecided, since the lowest states are too close to rank with confidence.", "The ground state's bands, in r²SCAN+rVV10, touch or overlap only slightly, and that functional can close a real gap."]}, "run_times": {"this_property": ["HSE06 single point with band energies, 2 runs (48 atoms, 6 k-points, bands at 3 k-points, spin-polarised): 3.4 to 3.8 min each on 32 vCPUs (AMD EPYC).", "PBEsol+U single point, 8 runs (48 atoms, 6 k-points, spin-polarised): 58 s to 6.5 min each on 4 vCPUs (AMD EPYC), summing to 24 min.", "PBEsol+U search for the lowest filling of the orbitals (48 atoms, 6 k-points, spin-polarised, light settings): 11 min on 16 vCPUs (AMD EPYC).", "Together these used 8.3 vCPU-hours."]}}